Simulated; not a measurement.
{"material": "amorphous SiO₂/largely crystalline HfO₂ with an oxide layer of 50% Li and 50% Sr", "family": "dipole layers between amorphous silica and largely crystalline hafnia", "design": {"dopant": "Sr", "codopant": "Li", "share": 50}, "added_cations_1e14_per_cm2": {"Li": 3.63, "Sr": 3.63}, "method": "Learned potentials made this structure. NEP89 quenched the two films, and PET-MAD relaxed them, and then, with every mass set to 25 u, melted the middle of the stack at 5000 K, held it at 3200 K for 4.5 ps, cooled it to 1400 K in 9 ps and then to 100 K, and relaxed it. r²SCAN at 500 eV (PAW, Γ point, dipole correction) then relaxed it for up to 12 steps, towards 0.12 eV/Å. Atoms tagged 0 stayed where the potentials put them, and those tagged 2 moved as one body. The undoped stacks' and crystalline oxides' values were calculated beforehand in the DFT code, with the same PAW files. A threshold shift is the vacuum step of a blank, which is the same stack with a layer of HfO₂, less this stack's.", "check_against_measurements": "This method missed its check: for six elements, differences between mean shifts were 0.32 V off, where 0.25 was allowed and predicting no change gives 0.44. That supports a large change's direction, and not its size. The other quantities are unchecked. No measured shift was compared for Li. Measured with Sr alone, in other stacks: the most negative of five caps of unknown dose (Kirsch et al., Applied Physics Letters, 2008), whose shifts were 0.25 to 0.6 V in size (Sivasubramani et al., VLSI Symposium 2007).", "limits": "There is no silicon channel, gate metal or fixed charge, and the layer was put at the interface by hand. The potentials have no explicit long-range electrostatics. PET-MAD's energies favour large dipoles more than r²SCAN's do, so it probably exaggerates differences between layers. The slab's free faces can set its gap. The melt's height is fixed by an assumed volume for each oxide, which the added thickness mostly repeats.", "note": "This is one small glass. Its step scatters from glass to glass by 0.6 to 1.2 V, depending on the layer, so only the mean of many is a prediction. A state's shares are as the DFT code divides it among the atoms, and another division would give other shares.", "zero_of_the_shifts": "The blank only adds HfO₂ to HfO₂, which should shift nothing, yet its vacuum step lies 0.26 ± 0.05 V from that of the stack with no layer, for an unknown cause. So the zero of these shifts is unsure by about that much, and those from the blank were mostly more negative than the measured ones.", "threshold_shift_of_all_cells_V": {"mean": -0.884, "standard_error": 0.082, "cells": 128, "mean_from_the_stack_with_no_layer": -0.619}, "r2SCAN": {"vacuum_step_hafnia_less_silica_eV": -1.503, "slab_gap_eV": 3.946, "highest_filled_state_shares": {"Si": 0.0, "O": 0.95, "Hf": 0.05, "Sr": 0.0, "Li": 0.0}, "lowest_empty_state_shares": {"Si": 0.0, "O": 0.39, "Hf": 0.61, "Sr": 0.0, "Li": 0.0}, "threshold_shift_V": 0.542, "largest_force_left_eV_per_angstrom": 0.411, "dopants": {"Li": {"effective_coordination_number": 3.36, "oxygen_bond_angstrom": 2.012, "share_of_its_oxygens_on_Si": 0.9, "share_of_its_oxygens_on_Hf": 0.3}, "Sr": {"effective_coordination_number": 4.72, "oxygen_bond_angstrom": 2.52, "share_of_its_oxygens_on_Si": 0.56, "share_of_its_oxygens_on_Hf": 0.5}}, "Si_O_Si_bridges": 42, "oxygens_on_one_Si": 12, "O_O_bonds": 0}, "structure_from_the_learned_potentials": {"cell_angstrom": [10.5, 10.5, 28.0], "elements": "Si O Si O O Si Si O Si O O O O Si O Si O O O O Si O Si O O Si Si Si O O O O Si O O Si O O O Si O O O Si O Si O O O O O O O Si Si O O O O O O O Si Si Si O Si O O Si O O Hf Hf Hf Hf Hf O O O Hf Hf O Hf Hf O O O O O O Hf O O O O O O Hf Hf O Hf O O O O O O Hf O O O Hf O Hf O Hf Hf O O O O O Hf O Hf O O O O O Hf Hf O Hf Hf O O O O O O O O O Sr Sr O O O O Li Li Sr Li Li Sr O", "tags": "11110010100100000000010111100001010100101010001010110011000111111111001122212222211122112112121211111212111212122212112122121212122112212111212211111111111111", "positions_angstrom": [[7.125, 4.737, 9.098], [7.935, 6.278, 13.299], [0.233, 0.933, 11.406], [9.97, 2.314, 11.04], [0.617, 8.298, 5.715], [5.634, 7.336, 8.395], [7.575, 4.731, 13.57], [6.863, 6.361, 8.845], [9.376, 10.174, 13.859], [8.092, 10.269, 7.791], [0.619, 5.64, 5.85], [4.847, 7.887, 9.744], [3.835, 1.949, 5.224], [0.667, 4.243, 6.681], [4.625, 6.351, 7.569], [8.202, 0.136, 6.197], [4.425, 3.103, 7.466], [7.179, 9.641, 5.385], [0.771, 4.534, 8.279], [8.822, 2.155, 8.425], [4.677, 1.736, 8.304], [5.927, 4.078, 9.877], [8.435, 2.931, 7.058], [2.27, 9.569, 9.682], [8.544, 4.497, 9.984], [4.463, 7.755, 14.15], [2.974, 0.315, 10.429], [1.352, 7.004, 6.311], [7.817, 1.752, 6.074], [5.42, 7.312, 5.223], [9.778, 3.491, 6.358], [0.217, 7.64, 9.828], [3.579, 0.453, 5.868], [7.816, 0.541, 10.39], [2.006, 3.444, 6.248], [4.836, 8.603, 11.204], [9.753, 10.49, 5.716], [1.272, 7.04, 7.944], [4.287, 7.731, 12.466], [5.799, 8.831, 5.789], [4.054, 10.029, 11.317], [2.869, 7.014, 5.762], [1.874, 1.13, 11.329], [7.788, 0.97, 8.84], [6.238, 1.427, 8.628], [0.658, 9.84, 6.212], [10.436, 4.766, 11.777], [2.009, 0.063, 5.658], [8.274, 3.672, 12.536], [0.725, 9.852, 7.822], [6.383, 9.047, 11.441], [8.174, 9.945, 12.769], [3.978, 0.544, 7.446], [3.627, 3.347, 6.07], [1.472, 5.29, 12.012], [10.396, 10.21, 10.378], [5.976, 8.555, 7.382], [4.214, 4.76, 5.471], [7.401, 4.099, 7.581], [2.476, 4.178, 12.636], [0.0, 0.611, 13.009], [3.8, 1.564, 9.709], [9.266, 3.784, 11.26], [0.932, 6.103, 9.182], [7.055, 0.043, 11.744], [5.786, 8.628, 14.425], [0.706, 9.187, 9.354], [1.329, 6.486, 13.073], [4.566, 9.791, 5.307], [4.319, 6.324, 5.967], [7.773, 4.428, 15.162], [1.866, 5.678, 10.424], [6.973, 4.44, 21.245], [9.56, 2.687, 22.344], [4.31, 9.689, 22.336], [2.604, 4.613, 17.456], [9.562, 9.687, 22.341], [8.414, 0.94, 22.769], [5.564, 6.188, 20.76], [2.842, 6.189, 20.956], [1.726, 4.44, 21.248], [5.446, 6.087, 18.638], [1.474, 4.462, 19.124], [0.095, 2.631, 18.624], [9.56, 6.186, 22.343], [5.604, 4.443, 22.72], [9.106, 6.086, 17.047], [6.347, 5.784, 16.858], [0.354, 7.942, 22.71], [4.248, 4.229, 18.577], [3.215, 1.049, 15.492], [1.727, 7.94, 21.24], [9.521, 0.879, 18.761], [8.412, 4.44, 22.772], [3.775, 6.501, 17.651], [0.353, 4.435, 22.717], [9.478, 4.365, 18.859], [1.514, 0.951, 19.108], [2.464, 7.954, 17.056], [5.452, 4.584, 15.445], [5.979, 4.215, 13.521], [6.976, 7.935, 21.241], [4.677, 6.22, 14.57], [2.839, 2.692, 20.96], [6.819, 1.014, 19.056], [1.534, 7.916, 18.98], [4.294, 1.178, 18.433], [0.315, 2.682, 20.762], [5.564, 2.689, 18.641], [8.094, 6.186, 20.95], [6.247, 7.949, 18.923], [5.561, 2.698, 20.76], [6.977, 0.94, 21.242], [2.839, 9.691, 20.948], [2.646, 0.708, 17.348], [5.603, 0.941, 22.708], [8.3, 0.725, 17.082], [5.541, 9.861, 18.549], [8.413, 7.933, 22.769], [9.15, 2.656, 17.022], [8.089, 2.692, 20.955], [3.163, 7.944, 22.767], [6.199, 2.984, 16.747], [4.31, 2.691, 22.346], [9.466, 7.848, 19.12], [1.724, 0.94, 21.242], [9.124, 9.477, 17.158], [3.163, 0.938, 22.767], [3.477, 4.129, 15.642], [0.312, 9.691, 20.756], [5.604, 7.94, 22.713], [10.472, 9.507, 18.664], [8.109, 4.412, 17.259], [3.163, 4.443, 22.777], [4.312, 6.19, 22.346], [10.43, 6.213, 18.624], [5.562, 9.686, 20.753], [8.735, 0.561, 15.058], [9.942, 8.706, 14.183], [6.803, 4.446, 19.051], [0.319, 6.185, 20.763], [6.52, 10.191, 16.847], [0.353, 0.935, 22.716], [8.086, 9.687, 20.959], [3.821, 9.357, 17.646], [1.69, 2.526, 14.513], [5.5, 0.517, 14.779], [1.334, 6.157, 16.958], [6.087, 1.107, 12.412], [1.58, 2.715, 17.118], [3.072, 8.151, 14.974], [9.821, 6.88, 13.172], [2.894, 5.537, 14.115], [4.814, 3.19, 11.62], [1.328, 8.124, 13.977], [7.154, 7.977, 12.907], [7.827, 7.834, 15.992], [1.307, 9.674, 17.01]]}, "structure_after_r2SCAN": {"cell_angstrom": [10.5, 10.5, 28.0], "elements": "Si O Si O O Si Si O Si O O O O Si O Si O O O O Si O Si O O Si Si Si O O O O Si O O Si O O O Si O O O Si O Si O O O O O O O Si Si O O O O O O O Si Si Si O Si O O Si O O Hf Hf Hf Hf Hf O O O Hf Hf O Hf Hf O O O O O O Hf O O O O O O Hf Hf O Hf O O O O O O Hf O O O Hf O Hf O Hf Hf O O O O O Hf O Hf O O O O O Hf Hf O Hf Hf O O O O O O O O O Sr Sr O O O O Li Li Sr Li Li Sr O", "tags": "11110010100100000000010111100001010100101010001010110011000111111111001122212222211122112112121211111212111212122212112122121212122112212111212211111111111111", "positions_angstrom": [[7.13, 4.754, 9.058], [8.37, 6.465, 13.13], [0.381, 1.101, 11.233], [10.376, 2.539, 10.673], [0.617, 8.298, 5.715], [5.634, 7.336, 8.395], [8.153, 4.881, 13.324], [6.863, 6.361, 8.845], [9.554, 10.298, 13.634], [8.092, 10.269, 7.791], [0.619, 5.64, 5.85], [4.849, 7.946, 9.676], [3.835, 1.949, 5.224], [0.667, 4.243, 6.681], [4.625, 6.351, 7.569], [8.202, 0.136, 6.197], [4.425, 3.103, 7.466], [7.179, 9.641, 5.385], [0.771, 4.534, 8.279], [8.822, 2.155, 8.425], [4.677, 1.736, 8.304], [5.972, 4.06, 9.851], [8.435, 2.931, 7.058], [2.383, 9.642, 9.63], [8.578, 4.573, 9.845], [4.804, 7.657, 13.953], [3.086, 0.323, 10.451], [1.352, 7.004, 6.311], [7.817, 1.752, 6.074], [5.42, 7.312, 5.223], [9.778, 3.491, 6.358], [0.392, 7.714, 9.91], [3.579, 0.453, 5.868], [7.974, 0.622, 10.382], [2.006, 3.444, 6.248], [4.948, 8.628, 11.119], [9.753, 10.49, 5.716], [1.272, 7.04, 7.944], [4.533, 7.626, 12.312], [5.799, 8.831, 5.789], [4.123, 10.008, 11.366], [2.869, 7.014, 5.762], [2.029, 1.144, 11.39], [7.788, 0.97, 8.84], [6.238, 1.427, 8.628], [0.658, 9.84, 6.212], [10.844, 5.175, 10.798], [2.009, 0.063, 5.658], [9.147, 3.974, 12.4], [0.725, 9.852, 7.822], [6.495, 9.105, 11.26], [8.29, 9.894, 12.661], [3.978, 0.544, 7.446], [3.627, 3.347, 6.07], [1.85, 5.497, 11.664], [10.527, 10.321, 10.316], [5.976, 8.555, 7.382], [4.214, 4.76, 5.471], [7.401, 4.099, 7.581], [2.617, 4.261, 12.386], [-0.046, 0.933, 12.801], [3.882, 1.578, 9.739], [9.665, 3.991, 10.861], [1.062, 6.075, 9.239], [7.18, 0.053, 11.665], [6.107, 8.547, 14.215], [0.816, 9.218, 9.348], [1.509, 6.586, 12.772], [4.566, 9.791, 5.307], [4.319, 6.324, 5.967], [8.321, 4.45, 14.877], [2.418, 5.946, 10.18], [7.533, 4.359, 20.895], [10.12, 2.605, 21.993], [4.87, 9.608, 21.986], [3.131, 4.51, 17.104], [10.123, 9.605, 21.991], [8.974, 0.859, 22.419], [6.124, 6.106, 20.41], [3.402, 6.108, 20.606], [2.286, 4.358, 20.897], [5.955, 6.001, 18.3], [2.016, 4.364, 18.774], [0.616, 2.57, 18.296], [10.12, 6.104, 21.993], [6.164, 4.361, 22.37], [9.607, 6.051, 16.743], [6.838, 5.703, 16.522], [0.914, 7.86, 22.359], [4.763, 4.14, 18.244], [3.577, 0.943, 15.111], [2.287, 7.859, 20.89], [10.032, 0.833, 18.518], [8.972, 4.358, 22.421], [4.278, 6.406, 17.331], [0.913, 4.354, 22.367], [10.008, 4.311, 18.538], [2.044, 0.873, 18.756], [2.948, 7.85, 16.778], [5.976, 4.514, 15.097], [6.594, 4.297, 13.163], [7.536, 7.853, 20.891], [5.029, 6.111, 14.331], [3.4, 2.61, 20.609], [7.333, 0.937, 18.707], [2.046, 7.821, 18.667], [4.816, 1.114, 18.002], [0.875, 2.6, 20.411], [6.071, 2.618, 18.295], [8.654, 6.104, 20.599], [6.74, 7.856, 18.578], [6.121, 2.616, 20.41], [7.537, 0.858, 20.891], [3.399, 9.609, 20.598], [3.122, 0.612, 16.989], [6.163, 0.86, 22.358], [8.721, 0.697, 16.904], [6.003, 9.756, 18.237], [8.974, 7.851, 22.419], [9.652, 2.586, 16.729], [8.649, 2.61, 20.605], [3.723, 7.862, 22.416], [6.724, 2.89, 16.402], [4.87, 2.61, 21.996], [9.986, 7.792, 18.771], [2.284, 0.858, 20.892], [9.63, 9.498, 16.836], [3.723, 0.857, 22.417], [4.01, 3.959, 15.299], [0.872, 9.609, 20.406], [6.164, 7.859, 22.362], [10.974, 9.464, 18.332], [8.638, 4.364, 16.942], [3.723, 4.362, 22.426], [4.872, 6.109, 21.995], [10.954, 6.149, 18.29], [6.122, 9.604, 20.403], [8.867, 0.598, 14.85], [10.335, 8.92, 13.868], [7.328, 4.364, 18.703], [0.879, 6.104, 20.412], [7.016, 10.017, 16.597], [0.914, 0.853, 22.365], [8.646, 9.606, 20.609], [4.306, 9.273, 17.304], [2.012, 2.435, 14.203], [5.918, 0.459, 14.652], [1.845, 6.041, 16.61], [6.235, 1.13, 12.34], [2.068, 2.631, 16.769], [3.404, 8.039, 14.73], [10.137, 7.273, 12.707], [3.178, 5.496, 13.936], [4.959, 3.214, 11.617], [1.663, 8.206, 13.761], [7.376, 8.021, 12.708], [8.306, 7.824, 15.709], [1.789, 9.572, 16.692]]}, "run_times": ["melt and quench of 2 cells with the learned potential PET-MAD, 64 runs (158 atoms): 2,682 to 5,552 s each on 4 vCPUs (AMD EPYC, Intel Xeon).", "r²SCAN relaxation, 128 runs (158 atoms): 75 to 1,528 s each on 16 vCPUs (AMD EPYC, Intel Xeon).", "HSE06 single point, 4 runs (158 atoms): 374 to 922 s each on 16 vCPUs (AMD EPYC, Intel Xeon)."]}